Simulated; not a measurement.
{"formula": "Ag3Au2Zn2", "space_group": "Immm", "property": "plasma frequency and Fermi velocity", "method": {"name": "r²SCAN", "program": "The DFT code and BoltzTraP2 26.3.1", "known_error": "In our tests on 28 metals, its plasma frequencies missed the measured ones by 13% in the median and were mostly too high, most of all in the magnets Fe and FeSn, at 1.7 and 2.6 times the measured."}, "notes": ["BoltzTraP2 interpolated the bands from 2452 irreducible k-points. The sums over the Fermi surface are at 300 K, without spin–orbit coupling. The plasma frequency is Drude's, unscreened. All electrons are taken to have one mean free path λ, which isn't calculated. Correlations that make electrons heavier are left out."], "values": {"plasma_frequency_eV": 7.68, "rms_fermi_velocity_1e5_m_per_s": 11.0, "resistivity_times_mean_free_path_1e-16_ohm_m2": 9.89, "lowest_plasma_frequency_eV": 7.32, "highest_plasma_frequency_eV": 8.34, "resistivity_times_mean_free_path_along_best_axis_1e-16_ohm_m2": 9.07, "resistivity_times_mean_free_path_along_worst_axis_1e-16_ohm_m2": 11.2}, "structure": {"cell": {"a": 2.896, "b": 4.234, "c": 19.045}, "sites": [["Ag", "2a", 0, 0, 0], ["Ag", "4j", 0.5, 0, 0.2911], ["Au", "4i", 0, 0, 0.4262], ["Zn", "4j", 0.5, 0, 0.1508]], "relaxed_in": "r²SCAN", "starting_structure": "a calculated one from the Alexandria database"}, "ground_state": {"method": "r²SCAN", "program": "dft", "energy_above_hull_meV_per_atom": 61, "magnetic_order": "none"}, "notes_on_the_results": {"notes": ["The plasma frequency is 8.34 eV along b, 7.33 along c and 7.32 along a, with a root mean square of 7.68. On their own k-mesh, these sums have 0.31 states per eV and atom at the Fermi level.", "The resistivity times λ is 9.07 × 10⁻¹⁶ Ω m² along b, 9.66 along a and 11.2 along c, with a harmonic mean of 9.89."]}, "run_times": {"this_property": ["r²SCAN single point with band energies (7 atoms, 405 k-points, bands at 130 k-points): 20 s on 4 vCPUs (AMD EPYC).", "r²SCAN single point with band energies, 7 runs (7 atoms, 405 k-points): from 9 s (bands at 346 k-points) to 17 s (bands at 1,226 k-points) on 16 vCPUs (AMD EPYC), summing to 91 s.", "BoltzTraP2, band interpolation and Boltzmann transport, 4 runs (7 atoms, 5 bands): from 13 s (346 irreducible k-points) to 60 s (2,452 irreducible k-points) on 4 vCPUs (AMD EPYC), summing to 1.7 min.", "Together these used 32 vCPU-minutes."]}}